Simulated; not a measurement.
{"material": "amorphous SiO₂/largely crystalline HfO₂ with an oxide layer of 50% Ge and 50% Ra", "family": "dipole layers between amorphous silica and largely crystalline hafnia", "design": {"dopant": "Ra", "codopant": "Ge", "share": 50}, "added_cations_1e14_per_cm2": {"Ge": 3.63, "Ra": 3.63}, "method": "Learned potentials made this structure. NEP89 quenched the two films, and PET-MAD relaxed them, and then, with every mass set to 25 u, melted the middle of the stack at 5000 K, held it at 3200 K for 4.5 ps, cooled it to 1400 K in 9 ps and then to 100 K, and relaxed it. r²SCAN at 500 eV (PAW, Γ point, dipole correction) then relaxed it for up to 12 steps, towards 0.12 eV/Å. Atoms tagged 0 stayed where the potentials put them, and those tagged 2 moved as one body. The undoped stacks' and crystalline oxides' values were calculated beforehand in the DFT code, with the same PAW files. A threshold shift is the vacuum step of a blank, which is the same stack with a layer of HfO₂, less this stack's.", "check_against_measurements": "This method missed its check: for six elements, differences between mean shifts were 0.32 V off, where 0.25 was allowed and predicting no change gives 0.44. That supports a large change's direction, and not its size. The other quantities are unchecked. No measured shift was compared for Ge. No measured shift was compared for Ra.", "limits": "There is no silicon channel, gate metal or fixed charge, and the layer was put at the interface by hand. The potentials have no explicit long-range electrostatics. PET-MAD's energies favour large dipoles more than r²SCAN's do, so it probably exaggerates differences between layers. The slab's free faces can set its gap. The melt's height is fixed by an assumed volume for each oxide, which the added thickness mostly repeats.", "note": "This is one small glass. Its step scatters from glass to glass by 0.6 to 1.2 V, depending on the layer, so only the mean of many is a prediction. A state's shares are as the DFT code divides it among the atoms, and another division would give other shares.", "zero_of_the_shifts": "The blank only adds HfO₂ to HfO₂, which should shift nothing, yet its vacuum step lies 0.26 ± 0.05 V from that of the stack with no layer, for an unknown cause. So the zero of these shifts is unsure by about that much, and those from the blank were mostly more negative than the measured ones.", "threshold_shift_of_all_cells_V": {"mean": -0.895, "standard_error": 0.082, "cells": 118, "mean_from_the_stack_with_no_layer": -0.644}, "r2SCAN": {"vacuum_step_hafnia_less_silica_eV": -2.176, "slab_gap_eV": 2.67, "highest_filled_state_shares": {"O": 0.95, "Si": 0.05, "Hf": 0.0, "Ra": 0.01, "Ge": 0.0}, "lowest_empty_state_shares": {"O": 0.54, "Si": 0.01, "Hf": 0.25, "Ra": 0.07, "Ge": 0.12}, "threshold_shift_V": 1.169, "largest_force_left_eV_per_angstrom": 0.057, "dopants": {"Ge": {"effective_coordination_number": 4.15, "oxygen_bond_angstrom": 1.777, "share_of_its_oxygens_on_Si": 0.31, "share_of_its_oxygens_on_Hf": 0.38}, "Ra": {"effective_coordination_number": 5.44, "oxygen_bond_angstrom": 2.824, "share_of_its_oxygens_on_Si": 0.24, "share_of_its_oxygens_on_Hf": 0.68}}, "Si_O_Si_bridges": 44, "oxygens_on_one_Si": 8, "O_O_bonds": 0}, "structure_from_the_learned_potentials": {"cell_angstrom": [10.5, 10.5, 30.0], "elements": "O Si O Si O O O O O O Si O Si O O O O Si O Si O O O Si O O Si O O O O Si Si Si O O Si O Si O O O O O O O Si Si Si O Si O Si Si O Si O O O O Si O Si Si O O O O O O Si O O Hf O O Hf Hf Hf Hf O Hf O O Hf O Hf Hf Hf Hf O Hf O O O Hf O O Hf Hf O O O O O O O O O O O Hf Hf O O O O O Hf O Hf Hf O Hf Hf O O O Hf O O O O O O O Hf O O O O O O O O O O O Ra O O Ge Ge O O Ra O O Ra O Ge Ge Ra O", "tags": "01110011101001001010010001100110000011100011000111010000011110111111101121121222211212222111122112211222212212121121222121121112222112111112121111111111111111111111", "positions_angstrom": [[3.092, 1.121, 7.837], [0.196, 6.319, 12.373], [5.481, 5.993, 9.704], [6.056, 8.908, 11.037], [2.183, 6.984, 6.046], [3.866, 6.94, 8.086], [1.38, 1.868, 10.021], [10.407, 6.9, 10.872], [2.959, 1.173, 13.551], [9.058, 6.115, 8.755], [3.325, 9.995, 10.776], [5.565, 9.463, 7.678], [1.804, 0.98, 8.802], [0.819, 4.709, 9.879], [3.583, 2.873, 6.023], [0.832, 9.074, 6.684], [8.367, 1.116, 10.26], [8.568, 6.41, 7.244], [2.182, 9.985, 9.632], [7.041, 9.083, 8.24], [3.903, 4.361, 8.32], [0.403, 7.592, 13.309], [1.005, 6.893, 8.357], [4.42, 4.039, 6.806], [9.868, 6.897, 6.355], [3.849, 0.996, 11.066], [6.09, 3.429, 12.067], [9.535, 0.22, 5.676], [8.294, 2.97, 8.305], [1.162, 1.846, 17.058], [4.62, 9.151, 10.364], [8.001, 0.454, 6.209], [0.483, 0.132, 6.411], [3.167, 1.306, 6.232], [6.786, 10.088, 5.471], [8.024, 4.979, 6.622], [1.982, 4.562, 11.054], [7.654, 5.706, 11.19], [8.471, 4.552, 11.966], [7.524, 7.674, 7.486], [7.779, 2.079, 6.03], [0.487, 0.898, 7.858], [7.14, 8.877, 9.837], [4.495, 7.145, 15.546], [7.997, 10.326, 7.738], [5.934, 3.531, 7.012], [3.774, 6.914, 6.442], [8.076, 2.611, 9.914], [3.576, 2.025, 12.268], [2.818, 9.426, 12.257], [7.532, 3.424, 6.954], [5.35, 4.881, 12.064], [3.947, 5.738, 9.193], [5.308, 9.598, 6.081], [4.627, 8.132, 5.73], [0.841, 7.464, 6.833], [4.285, 0.281, 5.664], [6.561, 3.034, 10.551], [6.523, 10.036, 12.119], [4.358, 9.653, 14.579], [2.974, 10.035, 13.775], [4.343, 5.45, 5.978], [0.057, 6.102, 9.427], [6.077, 6.032, 11.184], [1.72, 9.544, 14.686], [1.425, 5.302, 12.383], [2.751, 3.303, 11.741], [3.047, 5.653, 10.487], [7.291, 0.816, 14.678], [1.712, 0.873, 5.599], [5.318, 8.496, 15.366], [5.054, 2.454, 12.825], [3.704, 3.214, 22.522], [3.288, 6.392, 16.954], [4.493, 1.641, 20.458], [8.904, 8.461, 24.477], [9.58, 8.746, 17.702], [10.201, 3.21, 24.105], [2.29, 8.462, 23.004], [4.953, 3.21, 24.107], [6.425, 10.21, 22.715], [5.921, 5.054, 18.018], [7.944, 9.375, 18.466], [8.953, 6.709, 22.519], [9.942, 1.444, 17.937], [8.904, 1.463, 24.477], [10.201, 6.709, 24.105], [10.202, 10.209, 24.106], [7.538, 1.46, 23.001], [0.894, 6.742, 20.237], [2.046, 0.761, 20.654], [5.784, 3.069, 20.615], [7.572, 4.812, 20.852], [8.953, 10.209, 22.52], [3.655, 8.463, 24.48], [6.131, 8.566, 18.822], [10.035, 1.492, 20.094], [3.655, 4.967, 24.481], [2.289, 4.963, 23.005], [3.896, 6.622, 20.308], [6.701, 4.633, 16.368], [0.845, 4.96, 24.527], [3.655, 1.463, 24.48], [8.904, 4.962, 24.478], [1.176, 6.712, 22.716], [10.129, 8.26, 20.769], [8.955, 3.21, 22.519], [6.098, 8.459, 24.525], [6.248, 3.168, 18.691], [6.426, 3.21, 22.716], [3.944, 4.59, 17.348], [4.952, 10.209, 24.106], [0.279, 10.17, 20.694], [4.784, 6.956, 18.328], [6.097, 1.46, 24.528], [7.481, 3.659, 12.924], [1.175, 3.21, 22.718], [1.176, 10.212, 22.717], [7.539, 4.96, 23.002], [9.354, 3.3, 18.432], [2.288, 1.462, 23.006], [8.458, 6.711, 20.262], [7.388, 8.228, 20.82], [7.538, 8.461, 23.002], [3.821, 10.198, 20.419], [4.9, 4.907, 20.163], [4.866, 10.194, 18.752], [3.704, 10.211, 22.522], [4.952, 6.709, 24.105], [6.425, 6.71, 22.715], [3.704, 6.713, 22.521], [7.489, 1.981, 20.86], [9.05, 9.947, 13.66], [0.846, 8.46, 24.529], [9.95, 6.98, 18.647], [10.132, 5.153, 20.495], [9.021, 3.356, 20.394], [2.334, 6.675, 18.797], [2.311, 5.328, 20.918], [0.846, 1.46, 24.529], [7.259, 6.55, 18.636], [6.097, 4.959, 24.527], [4.851, 8.387, 20.52], [2.244, 8.494, 20.846], [5.946, 7.506, 11.824], [6.656, 8.384, 14.403], [0.182, 1.433, 14.195], [1.072, 4.193, 15.475], [5.631, 1.469, 16.711], [1.708, 6.924, 15.885], [9.266, 2.411, 15.967], [7.286, 9.822, 13.661], [0.827, 8.045, 14.935], [5.87, 9.056, 16.755], [9.474, 5.374, 12.943], [2.414, 3.198, 19.235], [9.094, 3.58, 10.848], [9.325, 0.046, 16.534], [10.277, 0.092, 11.217], [0.31, 10.03, 18.639], [0.603, 2.599, 15.486], [9.124, 0.817, 14.933], [9.091, 5.264, 16.091], [9.826, 8.054, 15.823]]}, "structure_after_r2SCAN": {"cell_angstrom": [10.5, 10.5, 30.0], "elements": "O Si O Si O O O O O O Si O Si O O O O Si O Si O O O Si O O Si O O O O Si Si Si O O Si O Si O O O O O O O Si Si Si O Si O Si Si O Si O O O O Si O Si Si O O O O O O Si O O Hf O O Hf Hf Hf Hf O Hf O O Hf O Hf Hf Hf Hf O Hf O O O Hf O O Hf Hf O O O O O O O O O O O Hf Hf O O O O O Hf O Hf Hf O Hf Hf O O O Hf O O O O O O O Hf O O O O O O O O O O O Ra O O Ge Ge O O Ra O O Ra O Ge Ge Ra O", "tags": "01110011101001001010010001100110000011100011000111010000011110111111101121121222211212222111122112211222212212121121222121121112222112111112121111111111111111111111", "positions_angstrom": [[3.092, 1.121, 7.837], [0.042, 6.485, 12.366], [5.477, 5.996, 9.708], [5.95, 8.962, 11.017], [2.183, 6.984, 6.046], [3.866, 6.94, 8.086], [1.39, 1.873, 10.024], [10.308, 7.06, 10.846], [2.597, 1.413, 13.333], [9.058, 6.115, 8.755], [3.22, 10.046, 10.737], [5.565, 9.463, 7.678], [1.804, 0.98, 8.802], [0.74, 4.838, 10.028], [3.583, 2.873, 6.023], [0.832, 9.074, 6.684], [8.177, 1.101, 10.249], [8.568, 6.41, 7.244], [2.114, 9.976, 9.565], [7.041, 9.083, 8.24], [3.903, 4.361, 8.32], [-0.125, 7.796, 13.275], [1.005, 6.893, 8.357], [4.42, 4.039, 6.806], [9.868, 6.897, 6.355], [3.762, 1.056, 10.992], [5.991, 3.481, 12.021], [9.535, 0.22, 5.676], [8.294, 2.97, 8.305], [0.568, 2.481, 17.06], [4.485, 9.137, 10.385], [8.001, 0.454, 6.209], [0.483, 0.132, 6.411], [3.167, 1.306, 6.232], [6.786, 10.088, 5.471], [8.024, 4.979, 6.622], [1.94, 4.844, 11.147], [7.626, 5.733, 11.2], [8.424, 4.532, 11.926], [7.524, 7.674, 7.486], [7.779, 2.079, 6.03], [0.487, 0.898, 7.858], [7.053, 8.886, 9.836], [4.064, 7.545, 15.542], [7.997, 10.326, 7.738], [5.934, 3.531, 7.012], [3.774, 6.914, 6.442], [7.975, 2.603, 9.894], [3.402, 2.159, 12.109], [2.561, 9.567, 12.183], [7.532, 3.424, 6.954], [5.309, 4.963, 12.08], [3.947, 5.738, 9.193], [5.308, 9.598, 6.081], [4.627, 8.132, 5.73], [0.841, 7.464, 6.833], [4.285, 0.281, 5.664], [6.468, 3.11, 10.503], [6.296, 10.166, 12.046], [3.906, 10.004, 14.522], [2.578, 10.305, 13.642], [4.343, 5.45, 5.978], [0.02, 6.197, 9.455], [6.059, 6.092, 11.192], [1.21, 9.933, 14.433], [1.451, 5.709, 12.437], [2.638, 3.51, 11.699], [3.024, 5.822, 10.464], [6.84, 1.224, 14.533], [1.712, 0.873, 5.599], [4.868, 8.911, 15.335], [4.881, 2.539, 12.716], [3.03, 3.78, 22.44], [2.722, 6.904, 16.894], [3.879, 2.143, 20.507], [8.23, 9.026, 24.394], [8.996, 9.309, 17.594], [9.527, 3.775, 24.022], [1.616, 9.028, 22.922], [4.279, 3.776, 24.024], [5.75, 10.776, 22.632], [5.296, 5.534, 17.945], [7.363, 9.84, 18.416], [8.279, 7.274, 22.436], [9.335, 2.019, 17.857], [8.23, 2.028, 24.394], [9.527, 7.275, 24.022], [9.528, 10.774, 24.023], [6.864, 2.025, 22.919], [0.25, 7.306, 20.122], [1.39, 1.326, 20.583], [5.126, 3.604, 20.547], [6.913, 5.37, 20.771], [8.279, 10.774, 22.437], [2.981, 9.028, 24.398], [5.483, 9.145, 18.738], [9.407, 2.08, 20.02], [2.98, 5.532, 24.398], [1.614, 5.528, 22.923], [3.26, 7.174, 20.234], [6.078, 4.973, 16.338], [0.171, 5.526, 24.444], [2.98, 2.029, 24.397], [8.23, 5.527, 24.395], [0.502, 7.277, 22.633], [9.47, 8.818, 20.679], [8.281, 3.776, 22.436], [5.424, 9.025, 24.442], [5.539, 3.652, 18.638], [5.752, 3.775, 22.634], [3.33, 5.097, 17.284], [4.278, 10.775, 24.023], [-0.38, 10.737, 20.602], [4.174, 7.498, 18.287], [5.423, 2.025, 24.445], [7.395, 3.663, 12.882], [0.501, 3.776, 22.635], [0.502, 10.778, 22.634], [6.865, 5.525, 22.919], [8.621, 3.84, 18.334], [1.614, 2.027, 22.923], [7.808, 7.28, 20.143], [6.722, 8.764, 20.75], [6.864, 9.026, 22.919], [3.167, 10.757, 20.324], [4.236, 5.443, 20.113], [4.237, 10.78, 18.664], [3.03, 10.777, 22.439], [4.278, 7.275, 24.022], [5.751, 7.275, 22.632], [3.03, 7.278, 22.438], [6.844, 2.536, 20.797], [8.709, 10.373, 13.668], [0.172, 9.026, 24.446], [9.347, 7.54, 18.542], [9.48, 5.708, 20.398], [8.376, 3.921, 20.298], [1.722, 7.198, 18.718], [1.652, 5.915, 20.854], [0.172, 2.025, 24.446], [6.647, 7.046, 18.518], [5.423, 5.524, 24.444], [4.187, 8.962, 20.447], [1.573, 9.041, 20.768], [5.934, 7.567, 11.831], [6.25, 8.785, 14.443], [-0.234, 1.954, 14.198], [0.501, 4.8, 15.435], [5.14, 2.135, 16.46], [1.189, 7.487, 15.83], [8.719, 2.956, 15.848], [6.952, 10.166, 13.642], [0.262, 8.499, 14.819], [5.317, 9.565, 16.714], [9.476, 5.334, 12.857], [1.811, 3.795, 19.233], [9.016, 3.537, 10.82], [8.756, 0.602, 16.471], [10.199, 0.178, 11.243], [-0.306, 10.59, 18.572], [0.046, 3.198, 15.448], [8.663, 1.339, 14.829], [8.465, 5.816, 16.01], [9.282, 8.58, 15.726]]}, "run_times": ["melt and quench of 2 cells with the learned potential PET-MAD, 64 runs (164 atoms): 2,034 to 4,594 s each on 4 vCPUs (AMD EPYC, Intel Xeon).", "r²SCAN relaxation, 128 runs (164 atoms): 271 to 3,019 s each on 16 vCPUs (AMD EPYC, Intel Xeon).", "HSE06 single point, 4 runs (164 atoms): 438 to 837 s each on 16 vCPUs (AMD EPYC, Intel Xeon)."]}